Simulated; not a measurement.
{"formula": "CrAlB4", "space_group": "Immm", "property": "altermagnetism and spin splitting", "method": {"name": "r²SCAN", "program": "dft", "known_error": "Its classing of a given order agreed with a second analysis for all 137 antiferromagnets in our tests, so it is as sure as the calculated order and structure."}, "notes": ["The remaining notes are on the crystal's structure and ground state.", "r²SCAN puts the magnetic metals Cr, Fe and Co too low in energy beside many of their compounds, so one that has been made can seem unstable, most of all where that element is among its competing phases.", "r²SCAN can give a metal moments that are too large, or that the real one lacks, and can choose the wrong order."], "values": {"is_altermagnet": false, "largest_spin_moment_within_a_sphere_μB": 2.12}, "structure": {"cell": {"a": 2.99, "b": 5.128, "c": 6.331}, "sites": [["Cr", "2a", 0, 0, 0], ["Al", "2c", 0.5, 0.5, 0], ["B", "8l", 0, 0.3335, 0.2469]], "relaxed_in": "r²SCAN", "starting_structure": "a calculated one from the Alexandria database"}, "ground_state": {"method": "r²SCAN", "program": "dft", "energy_above_hull_meV_per_atom": 31, "magnetic_order": "antiferromagnetic"}, "notes_on_the_results": {"notes": ["In the calculated order, spins are parallel out to 2.99 Å, and opposed in all of the Cr–Cr pairs at 4.34 Å and in none at 5.13 Å. The real crystal's pattern can be another.", "It isn't an altermagnet, since a translation takes one spin's atoms to the other's, which makes the two spins' bands the same at every k-point. None of the orders that were searched is one."]}}